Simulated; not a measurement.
{"formula": "GaN", "space_group": "F-43m", "property": "point defect", "of": {"defect": "Mg on Ga's site"}, "method": {"name": "HSE06 supercell at one k-point, with the atoms held where r²SCAN left them after a search in PBEsol, and corrected for its size", "program": "VASP 6.6.1, with our DFT code for the band gap and the permittivities, and pydefect 0.10.1 for the correction", "known_error": "Only two deep acceptors' levels were checked, which were 0.06 and 0.13 eV deeper than measured; it binds localised holes less deeply than our study in r²SCAN, by up to 2 eV in the widest gaps."}, "notes": ["Charges from +1 to −1 were calculated, in a supercell of 54 atoms whose images lie 9.5 Å apart. There, at one mean-value k-point, away from Γ, VASP relaxed seven defect structures with PBEsol, and then, with r²SCAN, the best at each charge that the defect held. A relaxation stops, often at its first step in the second functional, once it is predicted to gain under 4 meV more in the first or 8 meV in the second, and that gain is counted. One that runs out of steps may have up to 50 meV left. The size correction (after Kumagai and Oba) uses a static permittivity of 9.9.", "Only the nearest neighbours are listed, so longer bonds may be left out.", "The remaining notes are on the crystal's structure and ground state.", "The gap in r²SCAN is typically 20 to 30% too narrow, by our tests."], "caution": "Some of these results are doubtful; see the notes after them.", "structure": {"cell": {"a": 4.498}, "sites": [["Ga", "4a", 0, 0, 0], ["N", "4c", 0.25, 0.25, 0.25]], "relaxed_in": "r²SCAN", "starting_structure": "a calculated one from the Open Quantum Materials Database"}, "values": {"host_band_gap_eV": 3.0, "stable_charges": [0, -1], "further_charges_may_be_stable": true, "transition_levels": [{"charges": "0/-1", "above_valence_band_eV": null, "below_conduction_band_eV": null}]}, "ground_state": {"method": "r²SCAN", "program": "our DFT code", "energy_above_hull_meV_per_atom": 7, "magnetic_order": "none"}, "repeats": [{"of": "the study of a defect in HSE06", "report": ["Where the record gives no value, any figure that this repeat has for it isn't a value either.", "Our DFT code repeated one HSE06 run for each charge that counts, on the structure that was picked from VASP's runs, with its own PAW files. Counting from the valence-band top, it has (0/−1) not settled (not settled). VASP's values are in brackets. The gap, the step from the supercell's k-point to the true valence-band top and the permittivity weren't repeated. Our DFT code's orbitals weren't examined, so VASP's runs decide which states count.", "These further numbers aren't settled. A state at a charge of 0 isn't counted, since a carrier is bound less than in r²SCAN with its self-interaction taken out. If it is counted, then by our DFT code's own states, at 0 and −1, (0/−1) lies 0.21 eV above the valence-band top.", "The repeat doesn't remove any doubt that the notes give."], "run_times": {"this_calculation": ["Our DFT code, HSE06 single point, 3 runs (54 atoms, 1 k-point): from 19 s (charged cell) to 70 s (spin-polarised) on 16 vCPUs (AMD EPYC), summing to 2.0 min.", "pydefect, finite-size charge corrections: 3 s on 4 vCPUs (Intel Xeon).", "Our DFT code, r²SCAN single point with band energies (2 atoms, 9×9×9 k-mesh, bands at 26 k-points): 4 s on 4 vCPUs (AMD EPYC).", "Together these used 32 vCPU-minutes."]}}], "notes_on_the_results": {"notes": ["VASP then ran HSE06 on two of the defect's structures and on the perfect cell, with the atoms held. Those are the states that were stable in r²SCAN or might become so, and the hybrid hasn't tested any other charge. The valence-band top is the perfect cell's highest level, moved by r²SCAN's step from its k-point to the true top, and the gap of 3.0 eV is HSE06's by our DFT code.", "As the Fermi level rises through the gap, the defect's charge goes from 0 to −1. (0/−1) isn't settled: at a charge of 0, the study in r²SCAN, with self-interaction taken out, traps its hole, and the hybrid binds it less than that study does, and by under 0.6 eV if at all, on a structure from that study. It isn't known whether the defect can turn positive.", "Counting from the valence-band top, the study from r²SCAN's energies, in the same gap, has (0/−1) at 0.41 eV. That study's energy at a charge of 0 isn't plain r²SCAN's, whose self-interaction tends to spread a carrier. The trapped hole's energy is taken from its orbital, as calculated in the same structure without that carrier.", "At a charge of −1, it has 4 N at 2.01 Å, where Ga had 4 N at 1.95 Å.", "With self-interaction taken out, the study in r²SCAN traps a hole 0.41 eV from the valence-band top, at a charge of 0. Methods can differ by half an eV or more on such a carrier, even on one structure.", "These further numbers aren't settled. A state at a charge of 0 isn't counted, since a carrier is bound less than in r²SCAN with its self-interaction taken out. If it is counted, then by HSE06's own states, at 0 and −1, (0/−1) lies 0.22 eV above the valence-band top. The energy of so spread a hole depends on the cell. At its one k-point, the perfect crystal's highest filled level lies 0.10 eV below the valence-band top, and the hole gains up to 0.21 eV by exchange with itself.", "No starting structure put a second hole into the first one's distortion, so a state with two may lie lower than any here, which would deepen its level or add one.", "HSE06 often makes so wide a gap too narrow, by a few tenths of an eV or, in the widest, by over 2 eV, so levels may lie further from one edge or both than is given, and one just inside the true gap may be missed.", "The remaining notes are on the crystal's structure and ground state.", "The crystal lies 7 meV per atom above another structure of this formula, one from the Materials Project in space group P6_3mc."]}, "run_times": {"this_property": ["Our DFT code, r²SCAN single point (2 atoms, 7×7×7 k-mesh): 3 s on 4 vCPUs (Intel Xeon 6975P-C).", "Our DFT code, HSE06 single point (2 atoms, 7×7×7 k-mesh): 2 s on 16 vCPUs (AMD EPYC).", "Our DFT code, r²SCAN single point with band energies (2 atoms, 9×9×9 k-mesh, bands at 4 k-points): 5 s on 4 vCPUs (AMD EPYC).", "Our DFT code, r²SCAN DFPT Γ-point phonons, permittivity and Born charges with their ground state (2 atoms, 9×9×9 k-mesh, 9×9×9 k-mesh for the density and further k-points of its own for the field's response): 14 s on 4 vCPUs (Intel Xeon Platinum 8124M).", "pydefect, finite-size charge corrections, 10 runs: 1 to 2 s each on 4 vCPUs (AMD EPYC), summing to 19 s.", "Its runs, timed or not, include those on the perfect crystal, and the semilocal search for the defect's structures."]}}